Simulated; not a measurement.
{"formula": "Zr2Pt2InBi", "space_group": "I-42d", "property": "orbital make-up of the electronic states", "method": {"name": "r²SCAN, with Löwdin's projections of the states", "program": "our DFT code", "known_error": "In our tests on 61 crystals, our DFT code and VASP agreed within 0.05 eV on a centre and 1 point on a share nine times in ten, but another choice of orbitals often changes a share by 10 to 60% of itself, and typically moves a centre by 0.1 eV, or by 0.3 for an early metal's d and 0.7 for a metal's p."}, "notes": ["Our DFT code projects the states on free atoms' orbitals, made orthogonal by Löwdin's method, and our own script averages over energy, so counts and shares are approximate.", "A shell's centre is the mean energy of the middle 80% of its filled states, over all its element's atoms, and its marks are the means around their 10% and 90% points. Its count includes its share of the bonds, so a formally empty shell has one too.", "Energies are from the valence-band top, and states are counted down to −12 eV, or −17 for Zr 4d, In 5s, In 5p, Bi 6s and Bi 6p. A shell may have gaps between its marks, so its centre is a mean and needn't be a level. Weight in a distant band can pull a mark far out, and the centre too.", "The shares of the highest filled and the lowest empty state are means over any states that are degenerate with them. Those within 0.3 eV can differ, since a flatter band nearby can outweigh that state.", "The rest of the states lies in shells that aren't named, such as most elements' outer s, or in no orbital, as between the atoms. Most metals' empty p shells aren't projected on, so their neighbours' counts and shares take in part of that weight.", "These states are calculated without spin–orbit coupling, which would split Bi 6p, In 5p and Pt 5d.", "The remaining notes are on the crystal's structure and ground state.", "In an intermetallic compound, boride, carbide or silicide of a transition metal, the gap in r²SCAN can be too wide as well as too narrow.", "With spin–orbit coupling a gap in r²SCAN is usually too narrow, so it needn't be nearer the real one than the gap without."], "values": {"filled_shells": {"Zr 4d": {"electrons_per_atom": 2.9, "centre_eV": -2.17, "lower_mark_eV": -5.3, "upper_mark_eV": -0.3}, "Pt 5d": {"electrons_per_atom": 8.9, "centre_eV": -3.77, "lower_mark_eV": -4.9, "upper_mark_eV": -2.6}, "In 5s": {"electrons_per_atom": 1.2, "centre_eV": -5.79, "lower_mark_eV": -7.3, "upper_mark_eV": -2.1}, "In 5p": {"electrons_per_atom": 2.5, "centre_eV": -2.19, "lower_mark_eV": -5.1, "upper_mark_eV": -0.4}, "Bi 6s": {"electrons_per_atom": 1.7, "centre_eV": -11.59, "lower_mark_eV": -12.0, "upper_mark_eV": -6.5}, "Bi 6p": {"electrons_per_atom": 3.6, "centre_eV": -3.34, "lower_mark_eV": -5.5, "upper_mark_eV": -0.9}}, "shares_within_0.3_eV_of_the_valence_band_top_percent": {"Zr 4d": 67, "In 5p": 20, "Pt 5d": 4, "Bi 6p": 2, "the rest": 7}, "shares_within_0.3_eV_of_the_conduction_band_bottom_percent": {"Zr 4d": 53, "Pt 5d": 22, "In 5p": 12, "Bi 6p": 8, "Bi 6s": 1, "the rest": 4}, "shares_of_the_highest_filled_state_percent": {"Zr 4d": 82, "In 5p": 8, "Pt 5d": 2, "Bi 6p": 1, "the rest": 7}, "shares_of_the_lowest_empty_state_percent": {"Zr 4d": 48, "Pt 5d": 26, "In 5p": 16, "Bi 6p": 7, "the rest": 3}}, "structure": {"cell": {"a": 6.439, "c": 12.91}, "sites": [["Zr", "8c", 0, 0, 0.2448], ["Pt", "8d", 0.2449, 0.25, 0.125], ["In", "4a", 0, 0, 0], ["Bi", "4b", 0, 0, 0.5]], "relaxed_in": "r²SCAN", "starting_structure": "a calculated one from the Open Quantum Materials Database"}, "ground_state": {"method": "r²SCAN", "program": "our DFT code", "energy_above_hull_meV_per_atom": 0, "magnetic_order": "none"}, "run_times": {"this_property": ["Our DFT code, r²SCAN single point with density of states (12 atoms, 5×5×5 k-mesh, 10×10×10 k-mesh for the density of states): 41 s on 16 vCPUs (AMD EPYC)."]}}